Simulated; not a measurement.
{"material": "amorphous Sn₅₃Ga₂₅In₂₂ oxide", "nominal_atomic_percent": {"Ga": 9.04, "In": 7.96, "O": 63.83, "Sn": 19.17}, "how_its_cells_were_made": "The learned potential PET-MAD-S 1.6 cooled 6 melts of about 100 atoms (starting temperature 3500 to 4400 K) at 78 to 97 K/ps, with its pressure corrected to DFT's, to 45% of their starting temperature, and then to 300 K in a few ps. VASP, in r²SCAN+rVV10 without spin, then relaxed each glass's atoms and volume at 0 K. Springs kept the hot anions from pairing. So fast a quench leaves more disorder than a real glass has, and the composition may really crystallise or unmix.", "cells": 6, "density": {"method": "The volume that VASP's r²SCAN+rVV10 gave after the learned potential's quench.", "known_error": "It was 4% from the measured density (root mean square) in 45 oxide glasses and dense films.", "g_per_cm3": 6.36}, "thermal_conductivity": {"method": "Calculated by the harmonic theory of Allen and Feldman, in r²SCAN+rVV10 without spin, by our plane-wave PAW DFT code. That relaxed each cell's atoms again at its volume, to 0.003 eV/Å, and found its force constants by perturbation theory, at 500 eV and Γ. They were interpolated to 4×4×4 wavevectors, with the long-ranged forces of the Born charges. A mode's diffusivity sums its couplings to the others by the heat flux, and we gave that sum's delta function a Gaussian's standard deviation of 1 to 1.1 meV, which is four spacings of the lower half of the modes. The modes have Bose–Einstein statistics, and the structure is frozen at every temperature. Anharmonicity, the long free paths of sound waves, any electrons' heat and a film's interfaces are left out.", "known_error": "It usually reads low, and it failed its check on films. For about 55 bulk oxide glasses at room temperature, it gave a median 0.8 of the measured value, and 0.65 to 1.1 for eight in ten. About a quarter of those were measured as diffusivities, which we multiplied by our own heat capacities. For 19 oxide and nitride films the median was 0.8 too, but that range was 0.5 to 1.6, and it predicted the changes between one laboratory's films no better than assuming none. In–Zn and In–Ga–Zn oxides read 0.45 to 0.75, and no oxide of Hf or Zr could be checked. Other temperatures are nearly unchecked, and the cold values can be much lower still, as Si₃N₄'s was at 100 K.", "numerical_tests": "In tests on three to fourteen oxide cells each, other k-points, a higher cutoff or HSE06 moved the value at 300 K by under 2%. Twice the atoms moved Al₂O₃'s by 2%, and SiO₂'s by −1 ± 8%. VASP's force constants, with our own sum, agreed within 3% in two cells.", "cautions": ["Some of these results are doubtful; see the notes after them."], "at_300_k_w_per_m_k": 0.828, "its_standard_error_over_the_cells": 0.02, "by_cell_at_300_k_w_per_m_k": {"1": 0.869, "2": 0.833, "3": 0.869, "4": 0.778, "5": 0.793, "6": 0.827}, "thermal_diffusivity_at_300_k_mm2_per_s": 0.333, "by_temperature_w_per_m_k": {"100 K": 0.451, "150 K": 0.602, "200 K": 0.705, "250 K": 0.777, "300 K": 0.828, "400 K": 0.89, "500 K": 0.924, "600 K": 0.945}, "notes_on_the_results": {"cautions": ["In cell 1, the Bragg reflections are near or over our limit for a glass, so there may be some crystalline order.", "In cell 1, some interpolated modes away from Γ are imaginary, and are left out."]}}, "minimum_thermal_conductivity": {"method": "Cahill and Pohl's formula, for comparison, with the speeds of sound from Voigt's averages of VASP's r²SCAN+rVV10 elastic constants. For those a learned potential proposed how the ions follow a strain.", "known_error": "For about 75 oxides and nitrides, the value at 300 K was a median 1.0 times the measured one, and 0.7 to 1.6 for eight in ten. Such cells' Young's moduli average about a fifth under the measured ones, so the speeds are probably a tenth low.", "longitudinal_and_transverse_speeds_km_per_s": [5.34, 2.68], "at_300_k_w_per_m_k": 0.97, "at_high_temperature_w_per_m_k": 1.1}, "thermodynamics": {"method": "Our harmonic sums over the same r²SCAN+rVV10 modes of our DFT code, at constant volume.", "known_error": "They weren't checked against measurements. They leave out anharmonicity, expansion, the glass transition and the configurational entropy.", "heat_capacity_j_per_g_k": {"100 K": 0.165, "150 K": 0.246, "200 K": 0.308, "250 K": 0.356, "300 K": 0.39, "400 K": 0.435, "500 K": 0.46, "600 K": 0.475}, "vibrational_entropy_at_300_k_j_per_k_and_mole_of_atoms": 20.1, "zero_point_energy_mev_per_atom": 67.6}, "vibrations": {"method": "Our sums over the same harmonic r²SCAN+rVV10 modes and Allen–Feldman diffusivities of our DFT code, with the cells pooled. A participation ratio is 1 where all atoms share a mode's energy equally.", "known_error": "They weren't checked against measurements. In four cells of various glasses, VASP's wavenumbers agreed within about 5 cm⁻¹ (root mean square). So small a cell describes the lowest band poorly, and overstates a localised mode's participation ratio.", "columns": ["per cent of the modes", "their mean diffusivity in mm²/s", "per cent of the conductivity at 300 K", "their mean participation ratio at Γ", "per cent of the infrared intensity at Γ, by the Born charges of every cell"], "by_wavenumber_per_cm": {"0 to 50": [1.5, 0.997, 5.8, 0.18, 0.3], "50 to 100": [7.4, 0.52, 15.0, 0.27, 1.0], "100 to 150": [10.2, 0.449, 17.6, 0.32, 1.8], "150 to 200": [9.9, 0.408, 15.0, 0.39, 4.1], "200 to 250": [9.6, 0.34, 11.7, 0.4, 7.1], "250 to 300": [8.3, 0.271, 7.7, 0.38, 8.6], "300 to 350": [6.4, 0.229, 4.8, 0.35, 8.0], "350 to 400": [5.3, 0.199, 3.2, 0.27, 7.5], "400 to 450": [5.7, 0.221, 3.6, 0.26, 11.9], "450 to 500": [6.1, 0.247, 3.9, 0.26, 12.3], "500 to 550": [6.3, 0.256, 3.8, 0.27, 10.4], "550 to 600": [5.7, 0.229, 2.8, 0.23, 9.7], "600 to 650": [5.0, 0.214, 2.1, 0.22, 6.3], "650 to 700": [4.7, 0.193, 1.6, 0.18, 5.0], "700 to 750": [4.4, 0.134, 0.9, 0.13, 3.2], "750 to 800": [2.6, 0.077, 0.3, 0.08, 1.7], "800 to 850": [1.2, 0.027, 0.0, 0.03, 1.0]}}, "dielectric_response": {"method": "Perturbation theory in r²SCAN+rVV10 by our DFT code, on a shifted 2×2×2 mesh, with the ions' part from the harmonic modes at Γ. One soft mode can dominate that part in a cell, so these are medians over every cell.", "known_error": "These weren't themselves checked against measurements. In 356 oxide cells both constants were a median 2% above those of a method in VASP, whose static constant erred by about 25% against measured oxides. That one was 1.6 to 1.8 times too high for five of nine films with much La or Zr, and only 0.4 to 0.6 of the four highest measured constants, those of Nb₂O₅, SrTa₂O₆, LaLuO₃ and a bismuth borate.", "electronic_dielectric_constant": 4.18, "static_dielectric_constant": 14.5, "mean_born_charges_e": {"Ga": 3.07, "In": 3.38, "O": -2.08, "Sn": 4.07}}, "run_times": ["r²SCAN+rVV10 relaxation, perturbation theory with a field and Allen–Feldman sums in our DFT code, 6 runs (97 to 102 atoms): 640 to 741 s each on 16 vCPUs (AMD EPYC, Intel Xeon)."]}